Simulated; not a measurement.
{"formula": "Fe(BF4)F", "space_group": "C2/c", "property": "surface energy and band edges", "of": {"face": "(1 1 0)", "termination": "F, with BF at 1.32 Å beneath it as cut"}, "method": {"name": "r²SCAN+U (U = 2.5 eV on Fe) on a slab, with HSE06 for the band edges that are marked so", "program": "dft", "known_error": "Magnets with a gap are untested, and on ten faces of other crystals ionisation energies were on average 0.8 eV too low in r²SCAN and 0.4 eV off in HSE06, and up to 1.7 and 1.1 too low. No slab in those tests had a U."}, "notes": ["The slab was started in the crystal's magnetic order, and no other was tried at the face.", "The band edges are the crystal's own, and leave out the face's states in the gap.", "The moments are sizes, for each element's outermost atoms, however deep those lie. Each is within a sphere whose radius is about 0.4 of its atom's shortest bond, so a change in that bond at the face changes the value by that alone.", "The cut isn't flat, but goes round some atoms.", "The cut breaks 5.4 Fe–F (2.19 Å) bonds per nm², for the two new faces together.", "In the slab's middle, the orbitals that have a U started from the crystal's own filling. Near its faces they went on from a thinner slab's, which had started from that too. The free atoms were slightly shaken. The outer ions' other fillings weren't searched, and one may lie lower.", "The slab is bare and stoichiometric. A learned potential (PET-OMat) chose its cut and starting positions, from which r²SCAN+U relaxed it, with its middle held. A reconstruction may have been missed.", "The remaining notes are on the crystal's structure and ground state.", "In our tests on five chlorides and bromides, the gap in r²SCAN with a U was up to 1.5 eV too narrow. We have tested no fluoride, whose gap may be several eV too narrow.", "r²SCAN+U can choose the wrong magnetic order, or give one to a crystal that really has none."], "caution": "Some of these results are doubtful; see the notes after them.", "values": {"surface_energy_J_per_m2": 0.23, "ionisation_energy_eV": 7.67, "electron_affinity_eV": 3.71, "ionisation_energy_hse06_eV": 7.97, "electron_affinity_hse06_eV": 3.25, "gap_at_face_eV": 3.69, "filled_surface_states_above_valence_top_eV": 0.27, "tensile_surface_stress_averaged_over_directions_N_per_m": 0.1, "outer_atoms_move_out_from_slab_middle_A": {"F": -0.1}, "moment_within_spheres_of_topmost_atoms_μB": {"Fe": 3.38}, "their_moment_within_spheres_in_the_crystal_μB": {"Fe": 3.38}}, "structure": {"cell": {"a": 6.954, "b": 8.123, "c": 7.227, "beta": 116.09}, "sites": [["Fe", "4a", 0, 0, 0], ["B", "4e", 0, 0.3404, 0.25], ["F", "4e", 0, 0.9189, 0.25], ["F", "8f", 0.0868, 0.2407, 0.147], ["F", "8f", 0.1614, 0.4396, 0.3931]], "relaxed_in": "r²SCAN+U (U = 2.5 eV on Fe)", "starting_structure": "a calculated one from the Alexandria database", "slab": {"atoms": 70, "thickness_A": 24.8, "surface_cell": {"a": 5.35, "b": 7.23, "gamma": 106.6}}}, "ground_state": {"method": "r²SCAN+U", "program": "dft", "energy_above_hull_meV_per_atom": 5, "magnetic_order": "antiferromagnetic"}, "notes_on_the_results": {"notes": ["In HSE06 the crystal and the slab may have their open shells in different states, so its band edges are less sure.", "The remaining notes are on the crystal's structure and ground state.", "The crystal lies 5 meV per atom above another structure of this formula, one from our own calculations in space group P4/n."]}, "run_times": {"this_property": ["The learned potential PET-OMat, first guess at the structure, which DFT may not use (14 atoms): 8 s on 4 vCPUs (Intel Xeon).", "The learned potential PET-OMat, screening and relaxations of candidate slabs, 3 runs (at most 96 atoms): from 72 s (1 face) to 6.8 min (13 faces) on 16 vCPUs (AMD EPYC), summing to 12 min.", "r²SCAN+U relaxation in a fixed cell (42 atoms, 9 k-points, spin-polarised, cell with vacuum, 11 steps): 2.2 min on 16 vCPUs (Intel Xeon).", "r²SCAN+U relaxation in a fixed cell, 3 runs (spin-polarised): from 4 s (14 atoms, 60 k-points, 5 steps) to 8 s (56 atoms, 6 k-points, cell with vacuum, 8 steps) on one H100 GPU, summing to 16 s.", "r²SCAN+U single point, 3 runs (spin-polarised): from 10 s (14 atoms, 60 k-points) to 5.6 min (56 atoms, 9 k-points, cell with vacuum) on 4 vCPUs, summing to 6.0 min.", "r²SCAN+U single point (42 atoms, 12 k-points, spin-polarised, cell with vacuum): 4 s on one H100 GPU.", "r²SCAN+U relaxation in a fixed cell, 5 runs (spin-polarised): from 33 s (28 atoms, 36 k-points, 5 steps) to 4.5 min (56 atoms, 6 k-points, cell with vacuum, 12 steps) on 16 vCPUs (AMD EPYC), summing to 12 min.", "r²SCAN+U single point, 8 runs (spin-polarised): from 13 s (28 atoms, 36 k-points) to 77 s (70 atoms, 12 k-points, cell with vacuum) on 16 vCPUs (AMD EPYC), summing to 5.6 min.", "r²SCAN+U single point with band energies, 3 runs (spin-polarised, cell with vacuum): from 2.5 min (70 atoms, 12 k-points, bands at 29 k-points) to 3.3 min (84 atoms, 9 k-points, bands at 20 k-points) on 16 vCPUs (AMD EPYC), summing to 8.5 min.", "r²SCAN+U single point with band energies, 2 runs (14 atoms, bands at 1 k-point, spin-polarised): 12 s (30 k-points) and 17 s (45 k-points) on 4 vCPUs (AMD EPYC).", "HSE06 single point with band energies (14 atoms, 30 k-points, bands at 4 k-points, spin-polarised): 32 s on 16 vCPUs (AMD EPYC).", "HSE06 single point, 3 runs (spin-polarised, cell with vacuum): from 35 min (42 atoms, 6 k-points) to 83 min (56 atoms, 4 k-points) on 16 vCPUs (AMD EPYC), summing to 2.9 h.", "Together these used 57 vCPU-hours and 20 s of an H100.", "These runs were for 3 cuts of its faces together."]}}